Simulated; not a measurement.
{"formula": "Sr2GeO4", "space_group": "Pna2_1", "property": "refractive index and optical absorption", "method": {"name": "r²SCAN by independent particles, moved to HSE06's gap, without excitons, local fields, phonons or spin–orbit coupling", "program": "dft", "known_error": "In our tests on 54 crystals with direct gaps over 1.2 eV, it missed the refractive index measured below the gap by 3% on average, while Abbe numbers were about a quarter too high, and absorption near the edge was often only half the measured."}, "notes": ["The remaining notes are on the crystal's structure and ground state.", "The gap in r²SCAN is typically 20 to 30% too narrow, by our tests."], "values": {"refractive_index_at_long_wavelengths": 1.77, "electronic_permittivity": 3.13, "refractive_index_at_589_nm": 1.79, "refractive_index_at_589_nm_by_polarisation": {"along a": 1.8, "along b": 1.78, "along c": 1.79}, "birefringence_at_long_wavelengths": 0.015, "birefringence_at_589_nm": 0.016, "abbe_number": 50, "onset_of_direct_absorption_at_1_per_μm_eV": 5.64, "onset_above_band_gap_eV": 0.17, "onset_of_direct_absorption_at_10_per_μm_eV": 6.47, "direct_absorption_at_589_nm_per_μm": 0, "efficiency_of_an_ideal_solar_cell_0.5_μm_thick_by_direct_absorption_percent": 0.0}, "structure": {"cell": {"a": 14.306, "b": 5.877, "c": 9.936}, "sites": [["Sr", "4a", 0.0442, 0.2237, 0], ["Sr", "4a", 0.1209, 0.203, 0.3672], ["Sr", "4a", 0.1286, 0.728, 0.7721], ["Sr", "4a", 0.2035, 0.7088, 0.142], ["Ge", "4a", 0.0207, 0.2723, 0.6536], ["Ge", "4a", 0.2355, 0.7188, 0.486], ["O", "4a", 0.005, 0.0458, 0.7651], ["O", "4a", 0.0301, 0.4782, 0.2221], ["O", "4a", 0.0433, 0.7865, 0.0051], ["O", "4a", 0.1232, 0.82, 0.5186], ["O", "4a", 0.1364, 0.3313, 0.6134], ["O", "4a", 0.2025, 0.1444, 0.135], ["O", "4a", 0.2038, 0.4652, 0.9305], ["O", "4a", 0.2478, 0.5074, 0.3624]], "relaxed_in": "r²SCAN", "starting_structure": "a calculated one from the Materials Project"}, "ground_state": {"method": "r²SCAN", "program": "dft", "energy_above_hull_meV_per_atom": 0, "magnetic_order": "none"}, "notes_on_the_results": {"notes": ["Every transition is moved up by 1.02 eV, which makes the least direct gap 5.47 eV, as in HSE06. That is also its band gap.", "The transition across r²SCAN's least direct gap, at Γ, is allowed: its Kane energy 2|p|²/m is 1.27 eV, as a mean over polarisations (0.15 along a, 3.5 along b and 0.13 along c). That is summed over the 3 transitions within about 0.03 eV of the lowest.", "Some polarisation reaches 1 per μm at 5.51 eV, and at 5.85 eV all of them do, a spread of 0.34 eV. By axis, it is first reached at 5.85 eV along a, 5.51 eV along b and 5.80 eV along c.", "Up to 12 eV, the mean ε₂, smoothed, has a peak of 4.3 at 8.7 eV.", "The onsets share the error of HSE06's gap. In our tests on crystals other than halides to which it gave 4 to 6 eV, HSE06 missed 14 measured band gaps by 0.4 eV on average, nearly always too narrow, and 28 edges of absorption by as much, either way."]}, "run_times": {"this_property": ["HSE06 single point (56 atoms, 8 k-points): 37 s on 32 vCPUs (AMD EPYC).", "r²SCAN single point with independent-particle optics, 2 runs (56 atoms, 24 k-points): 1.9 min (1 k-point for the optics, 178 empty bands) and 18 min (254 empty bands) on 16 vCPUs (AMD EPYC).", "Together these used 5.7 vCPU-hours."]}}